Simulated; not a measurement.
{"fragment": "N", "formula": "N", "covered_by": "Al(CH3)*, 7 in the cell, or 7.5 a nm²", "face": "NiAl(110)", "about": "Part of a network of reactions for the thermal atomic layer deposition of NiAl on itself. The slab was cut from the crystal at rev-vdW-DF2's lattice (a = 2.881 Å), and is 6.2 Å thick, with its lowest 50% of atoms held and Al and Ni outermost. In rev-vdW-DF2 it had the lowest surface energy of 8 endings of 5 low-index faces that aren't polar, each in its smallest cell, at chemical potentials midway between those of the film's equilibria with its two neighbouring solids. In rev-vdW-DF2's tests of this slab with Cl, CO and an adatom, a finer k-mesh than the energies' moved an energy of adsorption by up to 0.02 eV (1.2%), a wider cell (where the site was the same) by 0.01 eV (1.1%), and more held layers by 0.04 eV (2.9%), where the percentages are of those energies' mean size.", "method": "Plane-wave PAW DFT in our DFT code. rev-vdW-DF2 made the structures and vibrations, from starts that learned potentials proposed, and r²SCAN+rVV10, optB88-vdW and RPBE are single points on those structures. optB88-vdW is close kin to rev-vdW-DF2, so their agreement shows little. RPBE has no dispersion, so it binds large fragments too weakly, to the slab and to each other. A star marks what is adsorbed. Energies are electronic, with no zero-point energy unless they say so. PET-MAD ran with D3 dispersion. The slab is Al32Ni32, with its lowest 32 atoms held, in a cell of 0.94 nm² by 25 Å, with a dipole correction. Its k-mesh is 2×2 shifted for structures and 3×3 for energies, which are extrapolated from a Gaussian smearing of 0.2 eV. Each energy had a search for lower electronic states. rev-vdW-DF2's also tested for a magnet, and the other methods have spin only where it found one. In a bond or a structure the slab's atoms are marked (s) and the layer's (l), and z is from the slab's highest atom under the layer alone. Atoms count as bonded within 1.22 times the sum of their covalent radii plus 0.1 Å, and hollows of different stacking aren't told apart. Wavenumbers are with the slab held still, so by the reduced mass the stretch of a bond to one of its atoms is too low, by up to about half where that atom is much the lighter. The layer is held still too, so the stretch of a heavy atom's bond to one of its light atoms can be several times too low. The layer's copies are spectators, and whatever the equation names is added to them. Every structure has that same count, which stay whole on the slab but are arranged anew, and its energy is taken against the layer alone, as its own search arranged it, which needn't be the lowest way. What is added can squeeze the spectators into the rest of a small cell, which can cost more than on a wide face at this coverage. Only a metal atom that is added, bare or in a complex, may bond to spectators, and not if one of its ligands is their like. Any other bond to one counts as another species, and so as another step. Whether such a layer would form, or last at a process's temperature, isn't tested here.", "the_layer_alone_in_rev-vdW-DF2": {"copies_by_their_bonds": {"Al to 2 Al and 2 Ni": 7}, "contacts_of_bonding_length_between_copies": {"Al–Al": 6}}, "known_errors": ["Against 9 binding energies of H, O and small molecules on Ru, Rh and Ir, derived from measurements, the mean absolute error was 0.33 eV (29% of the mean size) in rev-vdW-DF2, 0.49 (43%) in r²SCAN+rVV10, 0.33 (29%) in optB88-vdW and 0.29 (25%) in RPBE. In rev-vdW-DF2, all of them were too strong. RPBE's error is mostly that of NH₃ and two alkanes, which it binds too weakly or not at all. In rev-vdW-DF2, 7 differences between them of over 0.2 eV (0.61 on average) were 25% off, and 100% had the right sign. So rev-vdW-DF2 missed our pass mark (0.2 eV and 25%, with differences under 50% off and 85% right in sign). Trends between faces are barely tested. No measured case had a halogen, a precursor or a large ligand, or was on Mo or a compound.", "That check is of clean faces. Among spectators only two values were checked, water's binding among O on Ru and CO's barrier to burning among O on Rh (with 0.44 of a layer, against the measured 0.5), and the mean absolute error was 0.18 eV (20% of the mean size) in rev-vdW-DF2, 0.33 (37%) in r²SCAN+rVV10, 0.18 (21%) in optB88-vdW and 0.27 (30%) in RPBE. These are too few for a pass.", "A lower arrangement may exist. A fragment that is no step's reactant has seldom had such a start.", "Of 161 random states and tops on covered faces, a search twice as long from another seed found one lower by over 0.1 eV for 29 (18%), by 1.12 eV at most, and only a higher one for 25. It found one for 1 of the 2 that had none.", "In 14 random cases with no spin in the narrower cells, VASP's r²SCAN+rVV10 gave the saddles' heights over their two ends within 0.008 eV of this program's on average (1.0% of their mean size), and 0.04 eV at worst."], "search": "The learned potential PET-MAD relaxed 72 starts, and then 32 changes to the lowest. Some were set aside, as it bonded to a spectator (44 starts); a spectator broke up (16 starts). Another learned potential relaxed the lowest again. DFT relaxed 1 of the proposed structures.", "reaction": "NH3(g) → N* + 1.5 H2(g)", "its_energy_eV": {"covered": {"rev-vdW-DF2": 1.18, "r²SCAN+rVV10": 1.24, "optB88-vdW": 1.07, "RPBE": 1.7, "range": "0.63 eV, 49% of their mean size (0.17 eV without RPBE)", "signs": "agree"}, "clean": {"rev-vdW-DF2": 0.43, "r²SCAN+rVV10": 0.43, "optB88-vdW": 0.32, "RPBE": 0.94}}, "rise_from_the_clean_face_eV": {"rev-vdW-DF2": 0.75, "r²SCAN+rVV10": 0.8, "optB88-vdW": 0.75, "RPBE": 0.76, "range": "0.05 eV, 7% of their mean size (0.05 eV without RPBE)", "signs": "agree"}, "in_rev-vdW-DF2": {"bonded": "N to 2 Al and 2 Ni", "bonded_on_the_clean_face": "N to 3 Al and 2 Ni", "bonds_to_the_slab_Å": {"N1–Al(s)": [1.93, 1.95], "N1–Ni(s)": [1.93, 1.94]}, "bader_charge_e": -1.77, "work_function_eV": {"the_layer_alone": 4.16, "with_it": 4.08}, "wavenumbers_cm-1": "297 496 509", "to_the_nearest_spectators_Å": ["N1–Al(l) 3.12", "N1–Al(l) 3.14", "N1–Al(l) 4.01"], "structure_Å": "N1 0.00 0.00 0.58; Al(s) -1.50 1.06 -0.07; Al(s) 1.50 -1.06 0.00; Ni(s) 0.99 1.46 -0.22; Ni(s) -1.04 -1.41 -0.23; Al(l) -1.65 -2.36 1.80; Al(l) 1.69 2.34 1.80; Al(l) -3.10 2.19 1.89"}, "run_times": ["a search for a fragment's layers with the learned potential PET-MAD (119 atoms): 1,716 s on 16 vCPUs (AMD EPYC).", "anneals by molecular dynamics, and relaxations with a learned potential, and not DFT (99 atoms): 144 s on one shared H100.", "relaxations with a learned potential, and not DFT, 2 runs (99 to 100 atoms): 1 to 2 s each on one shared H100.", "rev-vdW-DF2 relaxation of a slab in our DFT code, 5 runs (99 to 100 atoms): 70 to 179 s each on 16 vCPUs (AMD EPYC, Intel Xeon).", "rev-vdW-DF2 single point on a slab in our DFT code, with a search for lower electronic states, 3 runs (99 to 100 atoms): 36 to 471 s each on 16 vCPUs (AMD EPYC, Intel Xeon).", "a search for a fragment's poses with the learned potential PET-MAD (65 atoms): 77 s on 16 vCPUs (AMD EPYC).", "a search for a fragment's poses among spectators with the learned potential PET-MAD (100 atoms): 546 s on 16 vCPUs (AMD EPYC).", "r²SCAN+rVV10 single point on a slab in our DFT code, with a search for lower electronic states, 2 runs (99 to 100 atoms): 129 to 389 s each on 16 vCPUs (AMD EPYC, Intel Xeon).", "optB88-vdW single point on a slab in our DFT code, with a search for lower electronic states, 2 runs (99 to 100 atoms): 33 to 45 s each on 16 vCPUs (AMD EPYC).", "RPBE single point on a slab in our DFT code, with a search for lower electronic states, 2 runs (99 to 100 atoms): 22 to 32 s each on 16 vCPUs (AMD EPYC).", "rev-vdW-DF2 force constants of an adsorbate by finite differences in our DFT code (100 atoms): 112 s on 16 vCPUs (Intel Xeon)."]}